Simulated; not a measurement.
{"step": "SiHCl3* → SiHCl2* + Cl*", "covered_by": "C6H6*, 3 in the cell, or 1.7 a nm²", "abbreviations": {"C6H6": "benzene, C6H6"}, "face": "C54-TiSi₂(111)", "about": "Part of a network of reactions for the thermal atomic layer deposition of TiSi2 on itself. The slab was cut from the crystal at rev-vdW-DF2's lattice (a = 4.805, b = 8.267, c = 8.541 Å), and is 6.9 Å thick, with its lowest 42% of atoms held and Si outermost. In rev-vdW-DF2 it had the lowest surface energy of 26 endings of 9 low-index faces that aren't polar, each in its smallest cell, at chemical potentials midway between those of the film's equilibria with its two neighbouring solids. In rev-vdW-DF2's tests of this slab with Cl, CO and an adatom, a finer k-mesh than the energies' moved an energy of adsorption by up to 0.01 eV (1.1%), a wider cell (where the site was the same) by 0.006 eV (0.5%), and more held layers by 0.04 eV (3.5%), where the percentages are of those energies' mean size. The film is taken to be this form of the crystal, though it may grow in another, or be amorphous.", "method": "Plane-wave PAW DFT in our DFT code. rev-vdW-DF2 made the structures and vibrations, from starts that learned potentials proposed, and r²SCAN+rVV10, optB88-vdW and RPBE are single points on those structures. optB88-vdW is close kin to rev-vdW-DF2, so their agreement shows little. RPBE has no dispersion, so it binds large fragments too weakly, to the slab and to each other. A star marks what is adsorbed. Energies are electronic, with no zero-point energy unless they say so. PET-MAD ran with D3 dispersion. The slab is Ti32Si64, with its lowest 40 atoms held, in a cell of 1.82 nm² by 25 Å, with a dipole correction. Its k-mesh is 2×2 shifted for structures and 2×2 shifted for energies, which are extrapolated from a Gaussian smearing of 0.2 eV. Each energy had a search for lower electronic states. rev-vdW-DF2's also tested for a magnet, and the other methods have spin only where it found one. In a bond or a structure the slab's atoms are marked (s) and the layer's (l), and z is from the slab's highest atom under the layer alone. Atoms count as bonded within 1.22 times the sum of their covalent radii plus 0.1 Å, and hollows of different stacking aren't told apart. Wavenumbers are with the slab held still, so by the reduced mass the stretch of a bond to one of its atoms is too low, by up to about half where that atom is much the lighter. The layer is held still too, so the stretch of a heavy atom's bond to one of its light atoms can be several times too low. The layer's copies are spectators, and whatever the equation names is added to them. Every structure has that same count, which stay whole on the slab but are arranged anew, and its energy is taken against the layer alone, as its own search arranged it, which needn't be the lowest way. What is added can squeeze the spectators into the rest of a small cell, which can cost more than on a wide face at this coverage. Only a metal atom that is added, bare or in a complex, may bond to spectators, and not if one of its ligands is their like. Any other bond to one counts as another species, and so as another step. Whether such a layer would form, or last at a process's temperature, isn't tested here. Each reactant and product is at its lowest found, in a cell of its own with the whole layer. But SiHCl3* was sought by landing the free molecule, so a lower form may lie behind a barrier. A path may pass through such a form, and the values still count from the given one.", "the_layer_alone_in_rev-vdW-DF2": {"copies_by_their_bonds": {"no bond to the slab": 3}}, "search": "The learned potential PET-MAD began 36 scans and 80 guesses with the bonds half made, and refined the lowest.", "known_errors": ["Against 15 barriers of small molecules on Ru, Rh, Ir and NiAl, derived from measurements (three are those of functionals that match molecular beams, one of them RPBE), the mean absolute error was 0.41 eV (46% of the mean size) in rev-vdW-DF2, 0.50 (55%) in r²SCAN+rVV10, 0.35 (39%) in optB88-vdW and 0.16 (18%) in RPBE. On average rev-vdW-DF2 put the 7 from the gas 0.56 eV (77%) too low, the 5 splittings on the surface 0.29 eV (31%) too low and the 3 recombinations 0.28 eV (22%) too high. In rev-vdW-DF2, 29 differences between them of over 0.2 eV (0.87 on average) were 58% off, and 86% had the right sign. So rev-vdW-DF2 missed our pass mark (0.2 eV and 25%, with differences under 50% off and 85% right in sign). RPBE met it. Trends between faces are barely tested. No measured case had a halogen, a precursor or a large ligand, or was on Mo or a silicide.", "That check is of clean faces. Among spectators only two values were checked, water's binding among O on Ru and CO's barrier to burning among O on Rh (with 0.44 of a layer, against the measured 0.5), and the mean absolute error was 0.18 eV (20% of the mean size) in rev-vdW-DF2, 0.33 (37%) in r²SCAN+rVV10, 0.18 (21%) in optB88-vdW and 0.27 (30%) in RPBE. These are too few for a pass.", "A lower arrangement may exist. A fragment that is no step's reactant has seldom had such a start.", "Of 161 random states and tops on covered faces, a search twice as long from another seed found one lower by over 0.1 eV for 29 (18%), by 1.12 eV at most, and only a higher one for 25. It found one for 1 of the 2 that had none.", "In 14 random cases with no spin in the narrower cells, VASP's r²SCAN+rVV10 gave the saddles' heights over their two ends within 0.008 eV of this program's on average (1.0% of their mean size), and 0.04 eV at worst."], "outcome": "Its barrier is unknown, which doesn't show that the step is slow. The search with the potential found no path from these reactants to these products. That may mean that the layer leaves it no room or reacts with it, or only that the search failed.", "reaction_energy_eV": {"covered": {"rev-vdW-DF2": -0.72, "r²SCAN+rVV10": -0.61, "optB88-vdW": -0.64, "RPBE": -0.3, "range": "0.42 eV, 74% of their mean size (0.11 eV without RPBE)", "signs": "agree"}}, "doubts": ["Some of these results are doubtful; see the notes after them."], "notes_on_the_results": {"doubts": ["In rev-vdW-DF2 2 of 5 starts of SiHCl3* didn't stay as they were. The lowest of those became SiCl3* + H*, 0.46 eV below the given state, which may be short-lived."]}, "run_times": ["a search for a fragment's layers with the learned potential PET-MAD (192 atoms): 5,663 s on 16 vCPUs (AMD EPYC).", "anneals by molecular dynamics, and relaxations with a learned potential, and not DFT (132 atoms): 143 s on one shared H100.", "relaxations with a learned potential, and not DFT (132 atoms): 3 s on one shared H100.", "rev-vdW-DF2 relaxation of a slab in our DFT code, 4 runs (132 atoms): 192 to 464 s each on 16 vCPUs (AMD EPYC).", "rev-vdW-DF2 single point on a slab in our DFT code, with a search for lower electronic states (132 atoms): 344 s on 16 vCPUs (AMD EPYC).", "a search for a fragment's poses with the learned potential PET-MAD (101 atoms): 418 s on 16 vCPUs (AMD EPYC).", "a search for a step's saddles with the learned potential PET-MAD, 2 runs (101 to 137 atoms): 3,221 to 4,557 s each on 16 vCPUs (Intel Xeon).", "a search for a fragment's poses among spectators with the learned potential PET-MAD (137 atoms): 456 s on 16 vCPUs (Intel Xeon)."]}